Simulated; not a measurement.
{"formula": "SrSnS3", "space_group": "Pnma", "property": "point defect", "of": {"defect": "F on S's site", "site": ["S", "4c", 0.2039, 0.25, 0.785]}, "method": {"name": "HSE06 supercell at one k-point, with the atoms held where r²SCAN left them after a search in PBEsol, and corrected for its size", "program": "VASP 6.6.1, with our DFT code for the band gap and the permittivities, and pydefect 0.10.1 for the correction"}, "notes": ["VASP then ran HSE06 on four of the defect's structures and on the perfect cell, with the atoms held. Those are the states that were stable in r²SCAN or might become so, and the hybrid hasn't tested any other charge. The valence-band top is the perfect cell's highest level, moved by r²SCAN's step from its k-point to the true top, and the gap of 1.6 eV is HSE06's by our DFT code. These values leave out spin–orbit coupling, which hardly changes the ground state's gap.", "Only the nearest neighbours are listed, so longer bonds may be left out.", "The remaining notes are on the crystal's structure and ground state.", "The gap in r²SCAN is typically 20 to 30% too narrow, by our tests."], "caution": "Some of these results are doubtful; see the notes after them.", "structure": {"cell": {"a": 8.336, "b": 3.888, "c": 14.179}, "sites": [["Sr", "4c", 0.0754, 0.25, 0.1769], ["Sn", "4c", 0.3278, 0.25, 0.9422], ["S", "4c", 0.2039, 0.25, 0.785], ["S", "4c", 0.3472, 0.25, 0.5047], ["S", "4c", 0.4737, 0.25, 0.1043]], "relaxed_in": "r²SCAN", "starting_structure": "a calculated one from the Materials Project"}, "values": {"host_band_gap_eV": 1.61, "stable_charges": null, "transition_levels": [{"charges": "+1/-1", "above_valence_band_eV": null, "below_conduction_band_eV": null}]}, "ground_state": {"method": "r²SCAN", "program": "our DFT code", "energy_above_hull_meV_per_atom": 4, "magnetic_order": "none"}, "notes_on_the_results": {"notes": ["Charges from +1 to −1 were calculated, in a supercell of 80 atoms whose images lie 11.4 Å apart. There, at one mean-value k-point, away from Γ, VASP relaxed 14 defect structures with PBEsol, and then, with r²SCAN, the best at each charge that the defect held. A relaxation stops, often at its first step in the second functional, once it is predicted to gain under 4 meV more in the first or 8 meV in the second, and that gain is counted. One that runs out of steps may have up to 50 meV left. The size correction (after Kumagai and Oba) uses a static permittivity of 14 to 20 by axis. Of three sites it is on the one that is lowest at a charge of +1, by 0.02 and 0.09 eV in PBEsol. Its other charges were started only there, and on another site its levels may differ.", "As the Fermi level rises through the gap, the defect's charge seems to go from +1 to −1. (+1/−1) isn't settled: at a charge of 0, the study in r²SCAN, with self-interaction taken out, traps its electron, and the hybrid binds it less than that study does, and by under 0.6 eV if at all, on a structure from that study. Whatever that state's energy, the charges +1 and −1 cross 1.38 eV above the valence-band top and 0.23 eV below the conduction-band bottom, so the donor level is at least that deep. The charge of −1 may not be stable at all, since the state at a charge of 0 may lie lower.", "Counting from the valence-band top, the study from r²SCAN's energies, in the same gap, has (+1/0) at 1.35 eV; (0/−1) at 1.45 eV. That study's energy at a charge of 0 isn't plain r²SCAN's, whose self-interaction tends to spread a carrier. The trapped electron's energy is taken from its orbital, as calculated in the same structure without that carrier. Not all of that study's levels are settled.", "At a charge of +1, it has 1 Sn at 2.20 Å and 2 Sr at 2.72 Å, where S had 1 Sn at 2.46 Å and 4 Sr at 3.08 Å (of which 2 Sr are now 3.78 Å away), and lies 0.7 Å off the site. At a charge of −1, it has 2 Sr at 2.35 Å and 1 Sn at 2.69 Å, where S had 1 Sn at 2.46 Å and 4 Sr at 3.08 Å (of which 2 Sr are now 4.01 Å away), and lies 1.1 Å off the site.", "These further numbers aren't settled. A state at a charge of 0 isn't counted, since a carrier is bound less than in r²SCAN with its self-interaction taken out. If it is counted, then by HSE06's own states, at +1, 0 and −1, the metastable (+1/0) lies 0.08 eV below the conduction-band bottom."], "on_the_method": {"known_error": "Twenty donors' levels were 0.13 eV from measured ones on average, but the eight deeper than 0.1 eV were 0.3 off and the worst 1.2."}}, "run_times": {"this_property": ["Our DFT code, r²SCAN single point (20 atoms, 24 k-points): 17 s on 4 vCPUs (AMD EPYC).", "Our DFT code, HSE06 single point with band energies (20 atoms, 32 k-points, bands at 4 k-points): 2.6 min on 32 vCPUs (AMD EPYC).", "Our DFT code, r²SCAN single point with band energies (20 atoms, 42 k-points, bands at 4 k-points): 23 s on 4 vCPUs (AMD EPYC).", "Our DFT code, r²SCAN DFPT Γ-point phonons, permittivity and Born charges with their ground state (20 atoms, 60 k-points, further k-points of its own for the field's response): 1.7 min on 16 vCPUs (AMD EPYC).", "pydefect, finite-size charge corrections, 18 runs: 2 to 4 s each on 4 vCPUs (AMD EPYC), summing to 49 s.", "Its runs, timed or not, include those on the perfect crystal, and the semilocal search for the defect's structures."]}}